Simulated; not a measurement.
{"formula": "BaNiF6", "space_group": "R-3m", "property": "band gap", "method": {"name": "HSE06, without phonons or spin–orbit coupling, but for the values that name the coupling", "program": "dft", "known_error": "In our tests on eight compounds of Cr, Fe, Co or Ni without moments, HSE06's gap was always wider than the measured one, by 0.5 to 2.3 eV, about as much as it lay above plain r²SCAN's."}, "notes": ["If this gap lies between the filled and the empty d levels of Ni, HSE06 may overstate it, since in pyrite it sets such levels over 1 eV farther apart than GW does (Zhang and Jiang, 2021, Front. Chem. 9, 747972).", "Coordinates of k are in the reciprocal axes of the conventional cell.", "The remaining notes are on the crystal's structure and ground state.", "A crystal with this formula and space group has been made, but this one began from another, predicted structure, and needn't have the same arrangement of atoms."], "caution": "The crystal's structure or ground state is in some doubt; see the notes after the results.", "values": {"band_gap_eV": 4.32, "gap_type": "indirect", "valence_top_at": "zone-boundary point k = (0, 0, 1.5)", "conduction_bottom_at": "zone-boundary point k = (0, 0.5, 1)", "least_direct_gap_eV": 4.36, "least_direct_gap_at": "zone-boundary point k = (0, 0.5, 1)", "band_gap_with_spin_orbit_eV": 4.31}, "structure": {"cell": {"a": 5.173, "c": 14.16}, "sites": [["Ba", "3a", 0, 0, 0], ["Ni", "3b", 0, 0, 0.5], ["F", "18h", 0.1602, 0.8398, 0.427]], "relaxed_in": "r²SCAN+U (U = 2.4 eV on Ni)", "starting_structure": "a calculated one from the Alexandria database"}, "ground_state": {"method": "r²SCAN+U", "program": "dft", "energy_above_hull_meV_per_atom": 27, "band_gap_eV": 2.68, "magnetic_order": "none"}, "notes_on_the_results": {"notes": ["The gap with spin–orbit coupling is HSE06's, less the 0.01 eV that the coupling takes from the gap in r²SCAN on this structure.", "The remaining notes are on the crystal's structure and ground state.", "The crystal lies 27 meV per atom above another structure of this formula, one from the Materials Project in space group R-3m too but with its atoms arranged differently."]}, "run_times": {"this_property": ["HSE06 single point with band energies (8 atoms, 108 k-points, bands at 2 k-points): 16 s on 16 vCPUs (Intel Xeon).", "r²SCAN single point, 2 runs (8 atoms): 5 s (108 k-points) and 6 s (7×7×7 k-mesh) on 4 vCPUs (Intel Xeon).", "r²SCAN single point with band energies, 2 runs (8 atoms, 108 k-points): 5 s (bands at 22 k-points) and 8 s (bands at 67 k-points) on 4 vCPUs (Intel Xeon).", "r²SCAN+SOC single point with band energies (8 atoms, 108 k-points, with a search for the band edges over many further k-points): 6 s on 16 vCPUs (AMD EPYC).", "Together these used 7.5 vCPU-minutes.", "Of these, the runs added for a hybrid functional (methods run: HSE06) used 4.3 vCPU-minutes.", "Of these, the runs added for a study of the band edges with spin–orbit coupling (methods run: r²SCAN, r²SCAN+SOC) used 3.2 vCPU-minutes.", "A calculation may also rest on runs that weren't added for it."]}}